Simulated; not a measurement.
{"material": "Hf0.5Zr0.5O2 with N on 3.12% of the anion sites and compensating vacancies on 1.56% of the O sites, as a (111) film at 0% biaxial strain", "series": ["Fluorite oxides with 2 N on anion sites and 1 anion vacancy, in a cell of 32 formula units, as a (111) film at 0% strain: the host changes", "Hf0.5Zr0.5O2 with 2 N on anion sites and 1 anion vacancy, in a cell of 32 formula units, as a (111) film: the strain changes"], "method": "Plane-wave PAW DFT in our DFT code, with static nuclei, in a neutral periodic cell of 32 formula units, Hf16Zr16O61N2. Structures were searched with the learned potential PET-MAD, which also proposed the steps, and relaxed on r²SCAN+rVV10's forces at the k-point (¼, ¼, ¼). Values in r²SCAN, PBEsol and LDA are each relaxed again in that functional, on its own lattice, and HSE06's are single points on the r²SCAN+rVV10 structures. Energies, gaps and charges are taken on four k-points that include Γ, after a search for lower electronic states, which also tries spin in the main method, and in the others if the gap is narrow. A gap is between the last filled and the first empty level there, a defect's included. The smooth cutoff is centred at 570 eV, or 510 eV in HSE06. The film is a bulk cell with no surfaces, whose plane is held at this strain from the same composition's stress-free polar phase (positive is tensile). It can stretch and shear out of that plane. The polar phase's long axis is a, its polar and spacer layers alternate along b, and its polar axis is c. Space groups are those of the pure oxides. The starting state was tested for a plateau by relaxing its atoms further, towards 0.001 eV/Å, and then its cell if they moved, and any fall of over 0.5 meV per formula unit was kept. The reversed states and any minimum on a route weren't tested so. The cations are in one fixed quasi-random arrangement. Coordinations are Hoppe's effective ones, with their weighted bond lengths. The dopants' and vacancies' sites aren't searched again in the reversed state, so it can differ in energy. Uniform reversal is a climbing elastic band on which the rows of anions along c are held in step, as is the ions' net shift along a and b. The atoms are otherwise free. A barrier is its top over the starting state. That top wasn't tested for a second unstable direction, so a lower way may lie beside it. The polarisation is half the charge that a reversal moves along c, by Berry phases. Those phases, and the images' and the reversed state's energies, are at (¼, ¼, ¼). The steepest slope is the field along c at which the band's own path would run downhill throughout. Nothing is relaxed in a field, so it only estimates the intrinsic coercive field. Real films switch by nuclei and moving walls, at lower fields. The free path holds no atoms, and its barrier depends on the cell's size. It was searched with PET-MAD, on which its way between the saddles rests. The other methods have only the saddle that is highest in the main one.", "known_errors": ["The checks against measurements give mean differences, for r²SCAN+rVV10 unless another method is named. Our marks were set beforehand. A value's is in brackets, and changes between compositions or stresses have to be within 50% of their size, with 80% going the right way.", "The polarisation by the tetragonal route, against spontaneous ones inferred from Y-doped HfO2 films: 12% off on 3 values (mark 20%). This met our marks.", "That polarisation, against √3 times the remanent one of (111) HfO2 films with Ce, Y or Zr: 2.1 times as large on 5 values (mark 20%); the changes are 46% off; 2 of 2 go the right way. This missed our marks. A remanent value counts only the part of a film that is polar and switches.", "The steepest slope of a uniform reversal's energy against its polarisation, on the route where it's least, against the coercive fields along c of (111) HfO2 films with Ce, Y or Zr: 7.7 times as large on 5 values (mark 50%). This missed our marks. Films switch by nuclei and moving walls.", "Barriers have no measured values. Other dopants weren't checked, nor the effects of vacancies or strain.", "VASP's r²SCAN+rVV10 differs by 4% on 22 barriers (of 74 meV per formula unit on average).", "In undoped crystals, on 24 barriers (of 106 meV per formula unit on average), the differences from the RPA are 5% for r²SCAN+rVV10, 7% for r²SCAN, 5% for PBEsol, 9% for LDA and 12% for HSE06.", "The free path is searched twice, the second time harder, and the lower sound one is kept. ", "Our DFT code warns that the Berry phases' mesh is coarse, but 2×2×4 k-points changed 15 polarisations by 0.3% at most.", "Another quasi-random arrangement of the dopants changed 48 uniform barriers by 11% on average, and 37 meV per formula unit at most."], "starting_state": {"r²SCAN+rVV10": {"a_b_c_A": [5.255, 5.043, 5.081], "angles_deg": [90.0, 89.9, 89.9], "volume_per_cation_site_A3": 33.66, "by_element": {"Hf": {"coordination": 6.7, "bond_A": 2.135, "bader_charge_e": 2.72}, "Zr": {"coordination": 6.6, "bond_A": 2.144, "bader_charge_e": 2.67}, "O": {"coordination": 3.4, "bond_A": 2.139, "bader_charge_e": -1.36}, "N": {"coordination": 3.8, "bond_A": 2.131, "bader_charge_e": -1.71}}, "mean_anion_shifts_from_fluorite_A": {"tetragonal_along_a": 0.341, "polar_along_c": 0.273, "antipolar_along_c": 0.269}, "mean_stress_in_the_plane_GPa": 0.5}, "gap_eV": {"r²SCAN+rVV10": 3.67, "HSE06": 4.64}}, "uniform_reversal": {"by the tetragonal structure": {"motion": "The threefold oxygens go back through their fluorite sites, and the same layers end polar.", "barrier_meV_per_formula_unit": {"r²SCAN+rVV10": 49.9, "r²SCAN": 51.2, "PBEsol": 48.5, "LDA": 43.7, "HSE06": 49.8}, "polarisation_uC_per_cm2": {"r²SCAN+rVV10": 49.4, "r²SCAN": 47.9, "PBEsol": 50.2, "LDA": 51.9}, "steepest_slope_as_a_field_there_and_back_MV_per_cm": {"r²SCAN+rVV10": [12.7, 9.6], "r²SCAN": [12.7, 9.9], "PBEsol": [12.5, 9.3], "LDA": [11.8, 8.6]}, "reversed_state's_energy_meV_per_formula_unit": {"r²SCAN+rVV10": 12.2, "r²SCAN": 11.3, "PBEsol": 11.1, "LDA": 12.3}, "r²SCAN+rVV10": {"band": "It began as a straight one by the undistorted tetragonal structure, since a band by way of the relaxed tetragonal minimum was higher.", "polarisation_normal_to_the_film_uC_per_cm2": 28.8, "anions'_mean_travel_against_the_cations_A": 0.536, "effective_charge_of_an_anion_over_that_travel_e": -1.97, "images": {"charge_switched_uC_per_cm2": [0.0, 6.1, 12.4, 20.2, 31.0, 38.1, 47.7, 60.0, 69.3, 78.5, 86.0, 92.6, 98.9], "energy_meV_per_formula_unit": [0.0, 6.6, 22.3, 40.6, 50.0, 47.9, 43.7, 45.3, 47.6, 43.2, 31.2, 18.2, 12.2], "largest_force_left_eV_per_A": 0.05}}, "top": {"r²SCAN+rVV10": {"a_b_c_A": [5.212, 5.074, 5.079], "angles_deg": [89.7, 90.4, 90.0], "volume_per_cation_site_A3": 33.58, "by_element": {"Hf": {"coordination": 6.4, "bond_A": 2.132, "bader_charge_e": 2.73}, "Zr": {"coordination": 6.4, "bond_A": 2.145, "bader_charge_e": 2.68}, "O": {"coordination": 3.2, "bond_A": 2.138, "bader_charge_e": -1.36}, "N": {"coordination": 3.8, "bond_A": 2.133, "bader_charge_e": -1.73}}, "mean_anion_shifts_from_fluorite_A": {"tetragonal_along_a": 0.276, "polar_along_c": 0.096, "antipolar_along_c": 0.067}, "mean_stress_in_the_plane_GPa": 0.8}, "gap_eV": {"r²SCAN+rVV10": 3.82, "HSE06": 4.8}}}, "with the layers changing roles": {"motion": "The spacer layers turn polar as the polar ones turn into spacers. Halfway is the Pbcn structure, or the tetragonal one where the antipolar shift vanishes.", "barrier_meV_per_formula_unit": {"r²SCAN+rVV10": 64.1, "r²SCAN": 62.7, "PBEsol": 62.6, "LDA": 62.2, "HSE06": 62.4}, "polarisation_uC_per_cm2": {"r²SCAN+rVV10": 51.3, "r²SCAN": 49.4, "PBEsol": 51.8, "LDA": 53.8}, "steepest_slope_as_a_field_there_and_back_MV_per_cm": {"r²SCAN+rVV10": [12.5, 8.8], "r²SCAN": [12.4, 8.3], "PBEsol": [12.5, 8.3], "LDA": [11.8, 8.2]}, "reversed_state's_energy_meV_per_formula_unit": {"r²SCAN+rVV10": 34.1, "r²SCAN": 34.0, "PBEsol": 35.6, "LDA": 37.3}, "antipolar_shift_near_halfway_A": {"r²SCAN+rVV10": 0.01, "r²SCAN": 0.01, "PBEsol": 0.01, "LDA": 0.01}, "r²SCAN+rVV10": {"polarisation_normal_to_the_film_uC_per_cm2": 29.9, "anions'_mean_travel_against_the_cations_A": 0.55, "effective_charge_of_an_anion_over_that_travel_e": -1.99, "images": {"charge_switched_uC_per_cm2": [0.0, 5.9, 11.7, 17.5, 24.0, 31.7, 41.4, 55.9, 66.1, 76.3, 85.5, 94.1, 102.5], "energy_meV_per_formula_unit": [0.0, 6.4, 20.4, 35.1, 46.1, 50.2, 46.9, 45.8, 57.4, 64.2, 58.3, 43.1, 34.1], "largest_force_left_eV_per_A": 0.04}}, "top": {"r²SCAN+rVV10": {"a_b_c_A": [5.216, 5.071, 5.087], "angles_deg": [89.6, 90.3, 90.0], "volume_per_cation_site_A3": 33.64, "by_element": {"Hf": {"coordination": 6.4, "bond_A": 2.126, "bader_charge_e": 2.72}, "Zr": {"coordination": 6.3, "bond_A": 2.135, "bader_charge_e": 2.67}, "O": {"coordination": 3.3, "bond_A": 2.134, "bader_charge_e": -1.36}, "N": {"coordination": 3.2, "bond_A": 2.096, "bader_charge_e": -1.72}}, "mean_anion_shifts_from_fluorite_A": {"tetragonal_along_a": 0.293, "polar_along_c": -0.131, "antipolar_along_c": 0.109}, "mean_stress_in_the_plane_GPa": -0.4}, "gap_eV": {"r²SCAN+rVV10": 3.53, "HSE06": 4.46}}}, "across the cation planes": {"motion": "The threefold oxygens go on through a plane of cations, by the Pbcm structure. That moves charge the opposite way to the other two routes.", "barrier_meV_per_formula_unit": {"r²SCAN+rVV10": 167.1, "r²SCAN": 177.1, "PBEsol": 166.3, "LDA": 166.1, "HSE06": 194.5}, "polarisation_uC_per_cm2": {"r²SCAN+rVV10": 67.2, "r²SCAN": 68.2, "PBEsol": 66.9, "LDA": 67.1}, "steepest_slope_as_a_field_there_and_back_MV_per_cm": {"r²SCAN+rVV10": [18.2, 17.1], "r²SCAN": [18.6, 17.5], "PBEsol": [19.1, 18.2], "LDA": [20.1, 19.7]}, "reversed_state's_energy_meV_per_formula_unit": {"r²SCAN+rVV10": 18.1, "r²SCAN": 17.6, "PBEsol": 16.6, "LDA": 16.9}, "r²SCAN+rVV10": {"polarisation_normal_to_the_film_uC_per_cm2": 39.2, "anions'_mean_travel_against_the_cations_A": 0.709, "effective_charge_of_an_anion_over_that_travel_e": -2.02, "images": {"charge_switched_uC_per_cm2": [0.0, 7.7, 18.5, 33.0, 50.5, 70.1, 87.5, 103.1, 116.6, 126.9, 134.4], "energy_meV_per_formula_unit": [0.0, 9.6, 43.2, 98.5, 148.7, 167.1, 149.8, 103.9, 55.6, 26.5, 18.1], "largest_force_left_eV_per_A": 0.07}}, "top": {"r²SCAN+rVV10": {"a_b_c_A": [5.273, 4.993, 5.037], "angles_deg": [91.1, 90.2, 90.2], "volume_per_cation_site_A3": 33.15, "by_element": {"Hf": {"coordination": 6.1, "bond_A": 2.115, "bader_charge_e": 2.7}, "Zr": {"coordination": 6.1, "bond_A": 2.132, "bader_charge_e": 2.66}, "O": {"coordination": 3.1, "bond_A": 2.112, "bader_charge_e": -1.35}, "N": {"coordination": 3.9, "bond_A": 2.108, "bader_charge_e": -1.68}}, "mean_anion_shifts_from_fluorite_A": {"tetragonal_along_a": 0.364, "polar_along_c": 0.637, "antipolar_along_c": 0.638}, "mean_stress_in_the_plane_GPa": 1.6}, "gap_eV": {"r²SCAN+rVV10": 3.12, "HSE06": 4.12}}}}, "easiest_uniform_route": {"r²SCAN+rVV10": "by the tetragonal structure", "r²SCAN": "by the tetragonal structure", "PBEsol": "by the tetragonal structure", "LDA": "by the tetragonal structure", "HSE06": "by the tetragonal structure"}, "lowest_free_path_found": {"search": "PET-MAD relaxed 14 paths, towards 3 reversed states. The one that was kept, by its r²SCAN+rVV10 top, began as the route by the tetragonal structure, taken as a moving front. It has 2 high summits in PET-MAD, of which r²SCAN+rVV10 refined 1.", "barrier_meV_per_formula_unit": {"r²SCAN+rVV10": 45.2, "r²SCAN": 45.6, "PBEsol": 43.0, "LDA": 39.4, "HSE06": 44.1}, "r²SCAN+rVV10": {"barrier_eV_per_cell": 1.45, "barrier_over_the_lowest_uniform_one": 0.91, "rows_of_oxygen_at_the_top": {"under a fifth of the way": 0, "on their way": 8, "over four fifths of the way": 0}}, "top": {"r²SCAN+rVV10": {"a_b_c_A": [5.225, 5.08, 5.079], "angles_deg": [89.6, 90.3, 89.8], "volume_per_cation_site_A3": 33.7, "by_element": {"Hf": {"coordination": 6.4, "bond_A": 2.13, "bader_charge_e": 2.72}, "Zr": {"coordination": 6.5, "bond_A": 2.149, "bader_charge_e": 2.68}, "O": {"coordination": 3.3, "bond_A": 2.14, "bader_charge_e": -1.36}, "N": {"coordination": 3.7, "bond_A": 2.131, "bader_charge_e": -1.72}}, "mean_anion_shifts_from_fluorite_A": {"tetragonal_along_a": 0.283, "polar_along_c": 0.092, "antipolar_along_c": 0.071}, "mean_stress_in_the_plane_GPa": 1.3}, "gap_eV": {"r²SCAN+rVV10": 3.91, "HSE06": 4.89}}}, "changes": {"from": "Hf0.5Zr0.5O2 with N on 3.12% of the anion sites and compensating vacancies on 1.56% of the O sites, stress-free", "the barrier to uniform reversal by the tetragonal structure, in meV per formula unit": {"r²SCAN+rVV10": 0.4, "r²SCAN": 0.4, "PBEsol": 0.6, "LDA": 0.9, "HSE06": 0.5, "methods_agree_on_the_sign": "too close to tell"}, "the barrier to uniform reversal with the layers changing roles, in meV per formula unit": {"r²SCAN+rVV10": -0.7, "r²SCAN": -0.8, "PBEsol": -0.9, "HSE06": -0.3, "methods_agree_on_the_sign": "too close to tell"}, "the barrier to uniform reversal across the cation planes, in meV per formula unit": {"r²SCAN+rVV10": 3.3, "r²SCAN": 2.9, "PBEsol": 4.0, "LDA": 4.8, "HSE06": 2.5, "methods_agree_on_the_sign": "yes"}, "the barrier on the lowest free path found, in meV per formula unit": {"r²SCAN+rVV10": -0.3, "r²SCAN": 0.2, "PBEsol": -0.1, "LDA": -0.1, "HSE06": -0.1, "methods_agree_on_the_sign": "too close to tell"}, "the polarisation that reverses by the tetragonal structure, in μC/cm²": {"r²SCAN+rVV10": 0.0, "r²SCAN": 0.0, "PBEsol": 0.1, "LDA": 0.0, "methods_agree_on_the_sign": "too close to tell"}, "the polarisation that reverses across the cation planes, in μC/cm²": {"r²SCAN+rVV10": -0.1, "r²SCAN": 0.0, "PBEsol": 0.0, "LDA": 0.0, "methods_agree_on_the_sign": "too close to tell"}}, "r²SCAN+rVV10_structure_at_the_top_by_the_tetragonal_structure": {"cell_A": [[10.423, 0.065, -0.005], [-0.072, 10.148, -0.005], [-0.072, 0.065, 10.158]], "fractional_positions": {"Hf": "0.0071 0.0067 0.0132; 0.0062 0.0058 0.5081; 0.9948 0.2512 0.7612; 0.0091 0.5061 0.5069; 0.9941 0.7472 0.2579; 0.2523 0.2500 0.5142; 0.2600 0.7491 0.5112; 0.4922 0.2511 0.2577; 0.4963 0.2403 0.7566; 0.5047 0.4994 0.0080; 0.5049 0.5027 0.5102; 0.4925 0.7435 0.2596; 0.7549 0.0098 0.7695; 0.7538 0.2494 0.0145; 0.7473 0.2371 0.5197; 0.7520 0.7480 0.0088", "Zr": "0.9938 0.2515 0.2641; 0.0044 0.5020 0.0133; 0.9926 0.7509 0.7645; 0.2468 0.9976 0.2598; 0.2441 0.9999 0.7601; 0.2577 0.2454 0.0065; 0.2478 0.5014 0.2609; 0.2456 0.5044 0.7604; 0.2544 0.7437 0.0078; 0.5067 0.0031 0.0110; 0.4958 0.0165 0.5025; 0.4822 0.7328 0.7799; 0.7460 0.9987 0.2668; 0.7445 0.4984 0.2638; 0.7465 0.5021 0.7623; 0.7606 0.7418 0.5084", "O": "0.1498 0.1293 0.1377; 0.1029 0.1360 0.3913; 0.1444 0.1329 0.6399; 0.1052 0.1297 0.8880; 0.0929 0.3864 0.1556; 0.1583 0.3911 0.4064; 0.0880 0.3863 0.6506; 0.1584 0.3828 0.9019; 0.1464 0.6319 0.1411; 0.1063 0.6387 0.3898; 0.1480 0.6359 0.6383; 0.1009 0.6296 0.8887; 0.0901 0.8866 0.1535; 0.1607 0.8916 0.4079; 0.0909 0.8861 0.6503; 0.1512 0.8812 0.8978; 0.4002 0.1151 0.1385; 0.3519 0.1232 0.3876; 0.3864 0.1247 0.6338; 0.3563 0.1156 0.8842; 0.3410 0.3601 0.1527; 0.4074 0.3678 0.3999; 0.3415 0.3652 0.6525; 0.4147 0.3540 0.9057; 0.3997 0.6095 0.1455; 0.3548 0.6213 0.3906; 0.3945 0.6184 0.6349; 0.3409 0.8574 0.1549; 0.4078 0.8658 0.3975; 0.3625 0.8707 0.6493; 0.3998 0.8686 0.9053; 0.6511 0.1283 0.1400; 0.6010 0.1348 0.3820; 0.6083 0.1331 0.8951; 0.5944 0.3816 0.1518; 0.6580 0.3845 0.4076; 0.5895 0.3865 0.6540; 0.6611 0.3863 0.9046; 0.6480 0.6309 0.1391; 0.6056 0.6304 0.3881; 0.6425 0.6443 0.6424; 0.6097 0.6255 0.8930; 0.5925 0.8818 0.1524; 0.6554 0.8901 0.4233; 0.6469 0.8762 0.8808; 0.8992 0.1180 0.1416; 0.8514 0.1186 0.3933; 0.8991 0.1149 0.6420; 0.8580 0.1273 0.8922; 0.8439 0.3667 0.1509; 0.9077 0.3674 0.4037; 0.8351 0.3548 0.6584; 0.9082 0.3704 0.8999; 0.8965 0.6209 0.1371; 0.8592 0.6179 0.3865; 0.8978 0.6144 0.6390; 0.8530 0.6256 0.8883; 0.8385 0.8630 0.1523; 0.9086 0.8667 0.3992; 0.8279 0.8611 0.6561; 0.9022 0.8735 0.9029", "N": "0.3593 0.6162 0.8902; 0.6360 0.1063 0.6388"}}, "run_times": ["tighter r²SCAN+rVV10 relaxations of the phases in our DFT code, 6 runs (95 atoms): 56 to 85 s each on 8 vCPUs (AMD EPYC, AMD EPYC 9755).", "one route's r²SCAN+rVV10 relaxations and elastic bands in our DFT code, with starts and steps from PET-MAD, 4 runs (95 atoms): 860 to 1,008 s each on 8 vCPUs (AMD EPYC 9755).", "a search for paths with PET-MAD, and its r²SCAN+rVV10 saddles in our DFT code, 2 runs (95 atoms): 1,081 to 1,766 s each on 16 vCPUs (AMD EPYC 9755, Intel Xeon 6975P-C).", "r²SCAN+rVV10 single points in our DFT code, with a search for lower electronic states and Bader charges (95 atoms): 2,028 s on 8 vCPUs (AMD EPYC 9755).", "the phases, bands and saddle relaxed again in r²SCAN, in our DFT code, with steps from PET-MAD (95 atoms): 1,703 s on 8 vCPUs (AMD EPYC 9755).", "tighter r²SCAN relaxations of the phases in our DFT code (95 atoms): 401 s on 8 vCPUs (AMD EPYC 9755).", "r²SCAN single points in our DFT code, with a search for lower electronic states (95 atoms): 1,192 s on 8 vCPUs (AMD EPYC 9755).", "the phases, bands and saddle relaxed again in PBEsol, in our DFT code, with steps from PET-MAD (95 atoms): 1,231 s on 8 vCPUs (AMD EPYC 9755).", "tighter PBEsol relaxations of the phases in our DFT code (95 atoms): 197 s on 8 vCPUs (AMD EPYC 9755).", "PBEsol single points in our DFT code, with a search for lower electronic states (95 atoms): 233 s on 8 vCPUs (AMD EPYC 9755).", "the phases, bands and saddle relaxed again in LDA, in our DFT code, with steps from PET-MAD (95 atoms): 1,311 s on 8 vCPUs (AMD EPYC 9755).", "tighter LDA relaxations of the phases in our DFT code (95 atoms): 340 s on 8 vCPUs (AMD EPYC 9755).", "LDA single points in our DFT code, with a search for lower electronic states (95 atoms): 199 s on 8 vCPUs (AMD EPYC 9755).", "HSE06 single points in our DFT code, with a search for lower electronic states (95 atoms): 73 s on one H100.", "r²SCAN+rVV10 single points in our DFT code, with a search for lower electronic states and Berry phases (95 atoms): 2,678 s on 8 vCPUs (AMD EPYC 9755).", "r²SCAN single points in our DFT code, with a search for lower electronic states and Berry phases (95 atoms): 2,556 s on 8 vCPUs (AMD EPYC 9755).", "PBEsol single points in our DFT code, with a search for lower electronic states and Berry phases (95 atoms): 656 s on 8 vCPUs (AMD EPYC 9755).", "LDA single points in our DFT code, with a search for lower electronic states and Berry phases (95 atoms): 660 s on 8 vCPUs (AMD EPYC 9755)."]}